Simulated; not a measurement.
{"formula": "CsTmZnTe3", "space_group": "Cmcm", "property": "band gap under pressure", "method": {"name": "r²SCAN+rVV10, from cells of slightly less and more volume with the shape and atoms relaxed, at 0 K", "program": "our DFT code", "known_error": "In our tests of r²SCAN on nine mostly stiff crystals without moments, the gap's dE/d ln V was on average 1.0 eV from the measured one and its dE/dP 7 meV per GPa, though a soft crystal's error per GPa can be many times that; none of those tests used our PAW files with 4f in the core."}, "notes": ["With 4f held in the core, the band edges are those of the other electrons, and the real crystal may have a 4f level between them.", "The slopes leave out spin–orbit coupling, which can change them.", "The remaining notes are on the crystal's structure and ground state.", "Tm is calculated as trivalent, with its 4f electrons held in the core, so their moment and levels are left out. Its PAW file is pslibrary's, regenerated with an added f projector that was set by agreement with VASP.", "Tm's empty 4f level may really lie below the conduction band, and narrow the gap.", "The gap in r²SCAN+rVV10 is typically 20 to 30% too narrow, by our tests.", "With spin–orbit coupling a gap in r²SCAN+rVV10 is usually too narrow, so it needn't be nearer the real one than the gap without.", "The ground state's values with spin–orbit coupling are our DFT code's without it, plus the changes that VASP finds in r²SCAN, since our DFT code can't add it with our PAW files that hold 4f electrons in the core."], "caution": "Some of these results are doubtful; see the notes after them.", "structure": {"cell": {"a": 4.346, "b": 16.742, "c": 11.509}, "sites": [["Cs", "4c", 0, 0.2549, 0.25], ["Tm", "4a", 0, 0, 0], ["Zn", "4c", 0, 0.5401, 0.25], ["Te", "4c", 0, 0.9419, 0.25], ["Te", "8f", 0, 0.3784, 0.5547]], "relaxed_in": "r²SCAN+rVV10", "starting_structure": "a measured one from the Crystallography Open Database"}, "values": {"gap_slope_with_pressure_meV_per_GPa": null, "gap_slope_with_log_volume_eV": null, "least_direct_gap_slope_with_log_volume_eV": 0.94, "hydrostatic_bulk_modulus_GPa": 22.4}, "ground_state": {"method": "r²SCAN+rVV10", "program": "our DFT code", "energy_above_hull_meV_per_atom": 0, "band_gap_eV": 1.72, "band_gap_with_spin_orbit_eV": 1.48, "magnetic_order_without_4f_moments": "none"}, "notes_on_the_results": {"notes": ["With 2% less and more volume (steps of 0.02 in ln V), and the shape and atoms relaxed, the pressure changes by +0.47 and −0.42 GPa, which is a bulk modulus of 22.4 GPa. Each 1% of volume changes a by 0.22%, b by 0.59% and c by 0.19%.", "The r²SCAN+rVV10 gap changes by −37 meV when squeezed and by +18 meV when stretched. Those make no single slope, as the bottom of the conduction bands moves to another k-point when squeezed. The squeezed side alone gives a dE/d ln V of 1.87 eV and the stretched side 0.89, and neither counts as a result.", "The least direct gap changes by −20 meV when squeezed and by +18 meV when stretched, so its dE/d ln V is 0.94 eV and its dE/dP is −41.8 meV per GPa.", "A slope of under 1 eV in the volume is within the method's error, so even its sign is unsure.", "The remaining notes are on the crystal's structure and ground state.", "The ground state's band edges weren't searched for again with spin–orbit coupling, so its gap with that may be too wide."]}, "run_times": {"this_property": ["Our DFT code, r²SCAN+rVV10 relaxation in a fixed cell, 6 runs (12 atoms, 120 k-points): from 16 s (3 steps) to 27 s (4 steps) on 16 vCPUs (AMD EPYC), summing to 2.2 min.", "Our DFT code, r²SCAN+rVV10 single point with band energies, 3 runs (12 atoms, 24 k-points, bands at 54 k-points): 11 to 12 s each on 16 vCPUs (AMD EPYC), summing to 35 s.", "Together these used 44 vCPU-minutes."]}}